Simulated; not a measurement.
{"title": "Y in place of Ga, by its depth in H-covered GaN(0001)", "sort": "surface segregation", "process": "epitaxy on GaN from the vapour, or its doping, pretreatment or contamination", "equation": "Y (deep) + Ga (shallow) → Y (shallow) + Ga (deep)", "surface": "H-covered GaN(0001): the face that ends in Ga. Three top atoms in four bear H.", "series": [{"series": "surface segregation, as the dopant changes (its sublattice: cation sites; crystal: GaN; face: (0001); cover: H; with one top atom in four uncovered)", "what_changes": "the dopant", "here": "Y"}, {"series": "surface segregation, as the crystal changes (dopant: Y; its sublattice: cation sites; face: (0001); cover: H; with one top atom in four uncovered)", "what_changes": "the crystal", "here": "GaN"}, {"series": "surface segregation, as the face changes (dopant: Y; its sublattice: cation sites; crystal: GaN; cover: H)", "what_changes": "the face", "here": "(0001), with one top atom in four uncovered"}], "method": {"slab": "The slab has 10 atomic layers, and was built at the bulk's r²SCAN+rVV10 lattice constants. Its lowest two layers are held, as is the underside's ending of H on three dangling bonds in four and BF₃ on the fourth. The top's reconstruction and cover were chosen, and weren't tested against others. The dopant was relaxed from the lattice's sites. No other form, such as an interstitial, was searched for. For this record DFT relaxed all but the 45 held atoms of the slab's 150 (Ga₅₉YB₃N₆₀H₁₈F₉), in a periodic cell of 11.01 by 11.01 Å at 120° (1.05 nm²) that is 27.5 Å high.", "dft": "Plane-wave PAW DFT in our DFT code, with a cutoff of 570 eV (around which the plane waves fade out), a 2×2 mesh of k-points shifted from Γ by 0.5 and 0.5 of a step, Gaussian smearing of 0.02 eV and a dipole correction. Structures were converged on r²SCAN+rVV10's own forces, to 0.03 eV/Å unless a doubt says otherwise, by our optimiser, in which a learned potential only chooses the next point. Each energy is then a single point with a search for lower electronic states, magnetic ones included. The values in HSE06-D3(BJ), rev-vdW-DF2, RPBE and ωB97M-V are such single points on r²SCAN+rVV10's structures, and not those methods' own minima or saddles. RPBE has no dispersion term, so can put a state that dispersion binds, as it does a large adsorbed molecule, far too high.", "search": "Each slab was relaxed by DFT from the built lattice, with no search for rebuilt forms, so a lower form may exist."}, "known_errors": ["This sort of step missed our check against measurements. Against 6 measured segregation enthalpies on Si(001) and Ge(001), r²SCAN+rVV10 was off by 0.29 eV on average (53% of their mean size), and too low in 4. On the same structures the error was 0.30 eV (53%) in HSE06-D3(BJ), 0.26 eV (47%) in rev-vdW-DF2, 0.28 eV (51%) in RPBE. Of 9 differences over 0.3 eV between those cases, r²SCAN+rVV10 had the right sign in 8, and was off by 0.39 eV (72%) on average. The references are all one laboratory's, from growth that may not have reached equilibrium, and no compound was checked.", "On our structures, mostly of non-metals, VASP's single points repeated 133 of r²SCAN+rVV10's barriers to 0.008 eV on average (1% of their mean size), and 159 reaction energies to 0.012 eV (1%). A finer k-mesh moved such values by under 0.01 eV on average (under 1%), and by 0.17 eV at most.", "Segregation energies can depend more on the k-mesh than that average, where the dopant gives a carrier. A dopant can also give its carrier to the surface's own states, and its energy then needn't have levelled off by the deep reference's layer.", "Energies are electronic ones, extrapolated to no smearing, with no zero-point, thermal or entropy terms and no spin–orbit coupling. They hold for this slab and coverage, and the slab's size wasn't varied for this case."], "doubts": ["Some of these results are doubtful; see the notes after them."], "values": [{"quantity": "segregation energy to the top atomic layer (a covered site)", "definition": "The neutral slab's energy with the Y atom there, less that with it in the fifth atomic layer, so it's negative where the shallower site is favoured. There is one Y atom to 105 Å² of the face, so neither state is the dilute bulk's. Where a layer has several such sites, the lowest counts. In a covered site the Y atom starts bonded to that site's H.", "eV": {"r²SCAN+rVV10": 0.25, "HSE06-D3(BJ)": 0.32, "rev-vdW-DF2": 0.31, "RPBE": 0.24, "ωB97M-V": 0.11}, "agreement": "The slab's 4 methods with dispersion agree on the sign, and span 0.21 eV, or 84% of r²SCAN+rVV10's value. RPBE, without dispersion, has the same sign as r²SCAN+rVV10."}, {"quantity": "segregation energy to the top atomic layer (a threefold site)", "definition": "As for the value before, at this site.", "eV": {"r²SCAN+rVV10": -1.46, "HSE06-D3(BJ)": -1.3, "rev-vdW-DF2": -1.3, "RPBE": -1.29, "ωB97M-V": -1.49}, "agreement": "The slab's 4 methods with dispersion agree on the sign, and span 0.19 eV, or 13% of r²SCAN+rVV10's value. RPBE, without dispersion, has the same sign as r²SCAN+rVV10."}, {"quantity": "segregation energy to the third atomic layer", "definition": "As for the value before, at this site.", "eV": {"r²SCAN+rVV10": 0.04, "HSE06-D3(BJ)": 0.07, "rev-vdW-DF2": 0.0, "RPBE": -0.05, "ωB97M-V": 0.02}, "agreement": "The slab's 4 methods with dispersion span 0.07 eV. RPBE, without dispersion, has the opposite sign to r²SCAN+rVV10."}], "states": {"about": "All of these are r²SCAN+rVV10's, unless a key names another method. An atom's number is its place in the cell, and a bonded neighbour is any atom within about 1.3 times the sum of the covalent radii, which at a saddle can be a mere contact. A slab's gap and edges are those of the whole thin slab at its k-points, surface states and underside included, so they aren't the material's own. Those points omit Γ, so they can overstate even the slab's gap, and serve only to compare states. The dipole is the whole cell's, and is positive where its positive end is on top.", "each": [{"state": "Y in the top atomic layer (a covered site)", "formula": "Ga₅₉YB₃N₆₀H₁₈F₉", "forms_relaxed_by_dft": 1, "bonded_neighbours_Å": {"Y6": "H149 2.01, N17 2.26, N20 2.27, N16 2.27"}, "bader_charges_e": {"Y6": 2.05}, "gap_eV": {"r²SCAN+rVV10": 1.77, "HSE06-D3(BJ)": 2.64}, "band_edges_from_the_vacuum_eV": {"r²SCAN+rVV10": {"highest_filled": -6.2, "lowest_empty": -4.43}, "HSE06-D3(BJ)": {"highest_filled": -6.7, "lowest_empty": -4.06}}, "dipole_e_Å": 0.35, "positions_Å": "Y6 3.65 3.18 19.57; N16 4.64 1.52 18.38; N17 1.75 3.18 18.35; N20 4.64 4.84 18.38; H149 3.63 3.19 21.58"}, {"state": "Y in the top atomic layer (a threefold site)", "formula": "Ga₅₉YB₃N₆₀H₁₈F₉", "forms_relaxed_by_dft": 1, "bonded_neighbours_Å": {"Y1": "N23 2.20, N16 2.21, N13 2.21"}, "bader_charges_e": {"Y1": 2.06}, "gap_eV": {"r²SCAN+rVV10": 3.21, "HSE06-D3(BJ)": 4.09}, "band_edges_from_the_vacuum_eV": {"r²SCAN+rVV10": {"highest_filled": -6.52, "lowest_empty": -3.31}, "HSE06-D3(BJ)": {"highest_filled": -7.02, "lowest_empty": -2.93}}, "dipole_e_Å": 0.98, "positions_Å": "Y1 3.67 0.00 19.49; N13 1.80 0.00 18.33; N16 4.60 1.62 18.33; N23 4.60 -1.62 18.33"}, {"state": "Y in the third atomic layer", "formula": "Ga₅₉YB₃N₆₀H₁₈F₉", "forms_relaxed_by_dft": 2, "bonded_neighbours_Å": {"Y29": "N17 2.19, N42 2.20, N43 2.20, N39 2.20"}, "bader_charges_e": {"Y29": 2.01}, "gap_eV": {"r²SCAN+rVV10": 3.12, "HSE06-D3(BJ)": 4.04}, "band_edges_from_the_vacuum_eV": {"r²SCAN+rVV10": {"highest_filled": -7.06, "lowest_empty": -3.94}, "HSE06-D3(BJ)": {"highest_filled": -7.62, "lowest_empty": -3.58}}, "dipole_e_Å": 0.63, "positions_Å": "N17 1.83 3.18 18.80; Y29 1.83 3.18 16.61; N39 0.83 1.44 15.71; N42 3.84 3.18 15.71; N43 0.83 4.92 15.71"}, {"state": "Y in the fifth atomic layer", "formula": "Ga₅₉YB₃N₆₀H₁₈F₉", "forms_relaxed_by_dft": 2, "bonded_neighbours_Å": {"Y49": "N71 2.18, N64 2.18, N61 2.18, N37 2.24"}, "bader_charges_e": {"Y49": 2.0}, "gap_eV": {"r²SCAN+rVV10": 3.13, "HSE06-D3(BJ)": 4.01}, "band_edges_from_the_vacuum_eV": {"r²SCAN+rVV10": {"highest_filled": -7.2, "lowest_empty": -4.07}, "HSE06-D3(BJ)": {"highest_filled": -7.74, "lowest_empty": -3.73}}, "dipole_e_Å": 0.55, "positions_Å": "N37 3.67 0.00 16.21; Y49 3.67 0.00 13.96; N61 1.65 0.00 13.11; N64 4.68 1.75 13.12; N71 4.67 -1.75 13.12"}]}, "notes_on_the_results": {"doubts": ["As DFT relaxed the state “Y in the fifth atomic layer”, Ga1–N37 formed.", "The slab is bonded otherwise in the state “Y in the top atomic layer (a covered site)” than in “Y in the fifth atomic layer” (Ga1–N37 parted), so the energy between them includes that rebuilding.", "The slab is bonded otherwise in the state “Y in the top atomic layer (a threefold site)” than in “Y in the fifth atomic layer” (Y1–N37 parted), so the energy between them includes that rebuilding.", "The slab is bonded otherwise in the state “Y in the third atomic layer” than in “Y in the fifth atomic layer” (Ga1–N37 parted), so the energy between them includes that rebuilding."]}, "run_times": ["r²SCAN+rVV10 relaxation in our DFT code, with the learned potential PET-MAD choosing the steps, 6 runs (150 atoms): 111 to 201 s each on 16 vCPUs (AMD EPYC, Intel Xeon).", "r²SCAN+rVV10 single point in our DFT code, with a search for lower electronic states, 6 runs (150 atoms): 337 to 1,130 s each on 16 vCPUs (AMD EPYC, AMD EPYC 9755, Intel Xeon).", "rev-vdW-DF2 single point in our DFT code, with a search for lower electronic states, 4 runs (150 atoms): 131 to 441 s each on 16 vCPUs (AMD EPYC, Intel Xeon).", "RPBE single point in our DFT code, with a search for lower electronic states, 4 runs (150 atoms): 129 to 231 s each on 16 vCPUs (AMD EPYC, AMD EPYC 9755, Intel Xeon).", "HSE06-D3(BJ) single point in our DFT code, with a search for lower electronic states (150 atoms): 29 s on one H100.", "a run of our DFT code that needed more memory, 4 runs (150 atoms): 1,144 to 1,991 s each on 16 vCPUs (AMD EPYC, AMD EPYC 9755, Intel Xeon).", "ωB97M-V single point in our DFT code, with a search for lower electronic states, 4 runs (150 atoms): 65 to 91 s each on one H100.", "HSE06-D3(BJ) single point in our DFT code, with a search for lower electronic states, 3 runs (150 atoms): 1,539 to 1,892 s each on 16 vCPUs (AMD EPYC, Intel Xeon)."]}